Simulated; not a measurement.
{"formula": "NaBeAsO4", "space_group": "I-4", "property": "orbital make-up of the electronic states", "method": {"name": "r²SCAN, with Löwdin's projections of the states", "program": "our DFT code", "known_error": "In our tests on 61 crystals, our DFT code and VASP agreed within 0.05 eV on a centre and 1 point on a share nine times in ten, but another choice of orbitals often changes a share by 10 to 60% of itself, and typically moves a centre by 0.1 eV, or by 0.3 for an early metal's d and 0.7 for a metal's p."}, "notes": ["Our DFT code projects the states on free atoms' orbitals, made orthogonal by Löwdin's method, and our own script averages over energy, so counts and shares are approximate.", "A shell's centre is the mean energy of the middle 80% of its filled states, over all its element's atoms, and its marks are the means around their 10% and 90% points. Its count includes its share of the bonds, so a formally empty shell has one too.", "What a shell has below the lowest energy that is counted, as in the 2s bands of N, O and F, is left out, so its count can be short.", "Energies are from the valence-band top, and states are counted down to −12 eV, or −17 for As 4s. A shell may have gaps between its marks, so its centre is a mean and needn't be a level. Weight in a distant band can pull a mark far out, and the centre too.", "The shares of the highest filled and the lowest empty state are means over any states that are degenerate with them. Those within 0.3 eV can differ, since a flatter band nearby can outweigh that state.", "The remaining notes are on the crystal's structure and ground state.", "The gap in r²SCAN is typically 20 to 30% too narrow, by our tests."], "caution": "Some of these results are doubtful; see the notes after them.", "values": {"filled_shells": {"As 4s": {"electrons_per_atom": 0.6, "centre_eV": -8.09, "lower_mark_eV": -8.4, "upper_mark_eV": -7.0}, "As 4p": {"electrons_per_atom": 1.2, "centre_eV": -4.33, "lower_mark_eV": -5.2, "upper_mark_eV": -1.9}, "O 2p": {"electrons_per_atom": 5.0, "centre_eV": -1.86, "lower_mark_eV": -5.4, "upper_mark_eV": -0.2}}, "shares_within_0.3_eV_of_the_valence_band_top_percent": {"O 2p": 98, "the rest": 2}, "shares_within_0.3_eV_of_the_conduction_band_bottom_percent": {"O 2p": 16, "As 4s": 15, "the rest": 68}, "shares_of_the_highest_filled_state_percent": {"O 2p": 98, "the rest": 2}, "shares_of_the_lowest_empty_state_percent": {"As 4s": 14, "O 2p": 14, "the rest": 72}}, "structure": {"cell": {"a": 4.886, "c": 7.059}, "sites": [["Na", "2a", 0, 0, 0], ["Be", "2c", 0, 0.5, 0.25], ["As", "2b", 0, 0, 0.5], ["O", "8g", 0.1403, 0.2514, 0.3684]], "relaxed_in": "r²SCAN", "starting_structure": "a calculated one from the Alexandria database"}, "ground_state": {"method": "r²SCAN", "program": "our DFT code", "energy_above_hull_meV_per_atom": 0, "magnetic_order": "none"}, "notes_on_the_results": {"notes": ["The rest of the states lies in shells that aren't named, such as most elements' outer s, or in no orbital, as between the atoms. At the conduction-band bottom it is so large that the named shells are a poor description. Most metals' empty p shells aren't projected on, so their neighbours' counts and shares take in part of that weight."]}, "run_times": {"this_property": ["Our DFT code, r²SCAN single point with density of states (7 atoms, 7×7×7 k-mesh, 16×16×16 k-mesh for the density of states): 14 s on 16 vCPUs (Intel Xeon)."]}}